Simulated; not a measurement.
{"formula": "ScOBr", "space_group": "Pmmn", "property": "electronic permittivity and Born charges", "method": {"name": "HSE06 perturbation theory, with the ions held, on the structure from r²SCAN+rVV10", "program": "dft", "known_error": "In our tests of HSE06 on 19 crystals without moments, the electronic permittivity was typically 2% from the measured one, and at worst 35% too low."}, "notes": ["The indices and the reflectance, at normal incidence, hold well below the gap and above the vibrations, and the polarisability is by Clausius and Mossotti's relation. A single permittivity is a mean over directions, and the single index and the reflectance follow from the mean electronic permittivity. The principal indices are listed lowest first, and the birefringence is their spread.", "Tensors have x along a and y in the plane of a and b, and a Born tensor is that of the atom at its site's listed position, with a row for each direction of the field.", "The structure's stability wasn't tested in HSE06.", "The remaining notes are on the crystal's structure and ground state.", "The gap in r²SCAN+rVV10 is typically 20 to 30% too narrow, by our tests."], "caution": "The crystal's structure or ground state is in some doubt; see the notes after the results.", "structure": {"origin_choice": 2, "cell": {"a": 3.547, "b": 3.936, "c": 8.656}, "sites": [["Sc", "2a", 0.25, 0.25, 0.1066], ["O", "2b", 0.25, 0.75, 0.0319], ["Br", "2b", 0.25, 0.75, 0.6654]], "relaxed_in": "r²SCAN+rVV10", "starting_structure": "a measured one from the Crystallography Open Database"}, "values": {"electronic_permittivity": 3.62, "refractive_index": 1.9, "principal_refractive_indices": [1.824, 1.861, 2.019], "birefringence": 0.195, "reflectance_below_the_gap": 0.097, "electronic_polarisability_Å3_per_formula_unit": 6.73, "electronic_permittivity_tensor": [[4.07, 0, 0], [0, 3.33, 0], [0, 0, 3.46]], "born_charges_e": [{"site": "Sc", "mean": 3.48, "tensor": [[4.11, 0, 0], [0, 3.59, 0], [0, 0, 2.73]]}, {"site": "O", "mean": -2.48, "tensor": [[-2.59, 0, 0], [0, -3.14, 0], [0, 0, -1.72]]}, {"site": "Br", "mean": -0.99, "tensor": [[-1.52, 0, 0], [0, -0.45, 0], [0, 0, -1.01]]}]}, "ground_state": {"method": "r²SCAN+rVV10", "program": "dft", "energy_above_hull_meV_per_atom": 0, "magnetic_order": "none"}, "notes_on_the_results": {"notes": ["Light that passes straight through the layers has indices of 1.824 and 2.019, which differ by 0.195.", "The remaining notes are on the crystal's structure and ground state.", "Learned potentials relaxed some other structures of this formula and put them higher, and DFT didn't calculate them, so one may still be lower."]}, "run_times": {"this_property": ["HSE06 single point (6 atoms, 24 k-points): 7 s on 16 vCPUs (AMD EPYC).", "HSE06 DFPT permittivity and Born charges with their ground state (6 atoms, 24 k-points, further k-points of its own for the field's response): 28 s on 16 vCPUs (AMD EPYC).", "Together these used 9.3 vCPU-minutes."]}}